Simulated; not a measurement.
{"film": "amorphous Ga–Zn oxide (Ga:Zn = 5:1)", "defect": "an oxygen vacancy", "method": "Plane-wave PAW DFT in VASP 6.6.1, with the potentials In_d, Ga_d_GW, Zn, O and H, at 450 eV, in a periodic amorphous cell of about 72 metal atoms, made self-consistent at the one k-point (¼, ¼, ¼). Each run begins with a rough one in PBEsol, which in a charged cell gives a BRMIX warning, as it starts from neutral atoms. Every run is a single point at a structure that r²SCAN relaxed in our DFT code, in a cell that a learned potential had quenched. A defect's structure is a minimum from a search about one site. It needn't be the lowest there, nor its charge the stable one. The cell has one defect for about 100 O, and a uniform background cancels any charge. Its O are matched to the perfect film's by the least movement, which also names any vacant site, and a distance from the defect is from the nearest of that site and its H. The O K edge is the absorption of X-rays by one O's 1s electron, in the dipole approximation, as the mean of three polarisations. The cell is made self-consistent, without spin, with a whole 1s electron or half of one taken from that O and from the cell, in the meta-GGA r²SCAN or LAK. With that density held, the empty levels are found at four special k-points. A line's energy is its level, plus the cost in total energy of the whole hole in the same functional, plus one constant for each method, which puts crystalline ZnO's highest peak at 537.6 eV, the median of seven published spectra, which span 1.1 eV. Lines are Gaussians, 1 eV wide at half height, and there are no vibrations or excitations of a second electron. Everything is for 528 to 548 eV. The edge is where the cross-section first reaches 0.25 Mb, the mean energy is weighted by it, and a peak is a maximum that stands out by 3% of the highest. An initial-state shift is the depth of r²SCAN's 1s level with no hole, less the mean in the perfect cell. For that, the levels of the half of the atoms that lie furthest from the defect are aligned with the perfect cell's. The O is the hydroxyl's, or at a vacancy the one within 4 Å whose level the vacancy changes most, up or down. It's compared with the O at the same site of the perfect film. A film's spectrum would be the mean over all its O. In, Ga and Zn count as bonded to O within 2.65, 2.35 and 2.5 Å, and to H within 2.45, 2.2 and 2.25, and H to O within 1.3.", "film's_making": "The film is modelled by 8 cubic, periodic and stoichiometric cells of 174 atoms, with no surface and no hydrogen of their own. A learned potential cooled each from a melt, at 10 K/ps from 1,900 to 700 K, at no pressure. r²SCAN relaxed the cells to zero pressure, though a cube keeps a shear stress of about 1 GPa, and aged them: it put a vacancy (neutral, and +2) or a proton at each O, or a hydride beside each metal atom, relaxed, undid that and relaxed again, and kept any form that was over 0.04 eV lower with no O–O or metal–metal bond. A wider search can still find lower ones. A sputtered or ALD film isn't made so, and its structure may differ.", "known_errors": "At three sites in r²SCAN with a whole hole, a 3×3×3 mesh in place of the four k-points changed the cross-section by 1% on average, and moved the edge and peaks by at most 0.1 eV, though a faint peak can come or go. No larger cell was tried, and no second code has repeated a spectrum.", "lab_check": "Six measured peaks of crystalline β-Ga₂O₃, In₂O₃ and Mg(OH)₂ were compared with our nearest ones. On the scale that we had fixed beforehand, from the highest peaks of ZnO and MgO, r²SCAN's with a whole hole were 1.0 eV off on average, or 30% of the peaks' spacing, which misses our bar of 15%. That matched different peaks of MgO, so after seeing the spectra we set the scale here on ZnO alone. On it the miss is 0.5 eV (15%) with a whole hole in either functional, which is no fresh test. Half a hole does as well on the oxides, but gives no separate first peak in the hydroxide. The heights weren't checked, and we found no measured spectrum of a film like these or of a defect.", "series": "O K edges: oxygen vacancies in amorphous Ga–Zn oxide (Ga:Zn = 5:1)", "cell": {"name": "cell 5, site 85", "atoms_with_no_defect": "Ga60 Zn12 O102", "side_Å": 12.83, "film's_density_g/cm³": 5.2}, "charge": "0", "metals_about_the_vacant_site_in_the_perfect_film": "Ga3Zn", "atoms_within_4_Å_of_the_defect_or_described_below,_by_their_numbers_in_this_cell,_xyz_in_Å": "the vacant site: 0.00 0.00 0.00; Ga 29: 0.08 -0.83 -1.14; Ga 1: -0.78 1.39 -0.75; O 134: 1.77 -1.24 -0.39; Zn 60: 2.22 -0.23 1.33; O 168: 0.78 -0.92 2.52; O 163: -0.73 -2.55 -0.89; Ga 24: -1.03 -1.07 2.40; O 88: 1.07 2.69 -0.18; O 93: -1.68 2.44 0.58; O 141: -0.38 -0.56 -2.95; O 105: -2.55 1.09 -1.43; O 83: -1.98 -2.27 1.36; O 114: -0.27 2.25 -2.41; O 138: -2.10 0.36 2.75; Ga 21: -2.59 -2.35 -0.57; O 164: 2.32 1.67 2.15; Ga 42: -1.86 2.09 2.37; Ga 5: 2.80 2.36 -0.74; Zn 67: 1.15 3.20 1.77; O 127: 3.77 0.84 -0.77; Ga 9: 2.76 -2.58 -1.15", "about_this_form": ["The film doesn't go back once this defect is undone, so its changes include a lasting rearrangement."], "O": "atom 141", "is": "the most changed O within 4 Å", "neighbours_(and_how_many_O_each_metal_has)": "Ga at 1.89 Å (3 O), Ga at 1.98 Å (5 O), Ga at 2.06 Å (5 O)", "from_the_defect_Å": 3.02, "in_the_perfect_film": "Ga at 1.80 Å (4 O), Ga at 1.87 Å (4 O), Ga at 2.17 Å (5 O)", "moved_from_there_Å": 0.31, "initial-state_shift_in_r²SCAN_eV": -0.9, "of_which_the_change_from_the_perfect_film_eV": -0.64, "absorption_in_the_perfect_film": {"cross-section_in_Mb_at_every_0.5_eV_from_528_eV": {"r²SCAN, whole hole": "0.00 0.00 0.00 0.00 0.00 0.00 0.01 0.06 0.16 0.31 0.55 0.82 1.04 1.17 0.99 0.72 0.67 0.74 0.80 0.80 0.76 0.81 0.81 0.67 0.57 0.55 0.53 0.48 0.42 0.39 0.37 0.35 0.36 0.36 0.39 0.44 0.42 0.40 0.39 0.42 0.44", "r²SCAN, half a hole": "0.00 0.00 0.00 0.00 0.00 0.00 0.02 0.05 0.12 0.23 0.40 0.65 0.92 1.05 1.03 0.89 0.79 0.86 0.92 0.87 0.91 1.02 1.00 0.86 0.80 0.79 0.72 0.61 0.53 0.50 0.47 0.46 0.42 0.43 0.49 0.51 0.49 0.46 0.46 0.48 0.47", "LAK, whole hole": "0.00 0.00 0.00 0.00 0.00 0.00 0.02 0.09 0.19 0.34 0.57 0.79 0.98 1.11 0.95 0.71 0.68 0.71 0.75 0.74 0.71 0.77 0.79 0.67 0.57 0.55 0.52 0.46 0.41 0.38 0.37 0.35 0.34 0.34 0.37 0.43 0.42 0.39 0.39 0.42 0.43"}, "peaks_in_eV_(and_Mb)": {"r²SCAN, whole hole": "534.5 (1.17), 537.2 (0.81), 538.8 (0.83), 545.6 (0.44)", "r²SCAN, half a hole": "534.6 (1.05), 536.9 (0.92), 538.7 (1.03), 545.4 (0.51)", "LAK, whole hole": "534.5 (1.11), 537.2 (0.75), 538.8 (0.80), 545.6 (0.43)"}, "edge_eV": {"r²SCAN, whole hole": 532.34, "r²SCAN, half a hole": 532.57, "LAK, whole hole": 532.22}, "mean_energy_eV": {"r²SCAN, whole hole": 538.85, "r²SCAN, half a hole": 539.28, "LAK, whole hole": 538.83}}, "absorption_with_the_defect": {"cross-section_in_Mb_at_every_0.5_eV_from_528_eV": {"r²SCAN, whole hole": "0.00 0.00 0.00 0.00 0.00 0.01 0.04 0.12 0.27 0.46 0.58 0.67 0.86 0.91 0.83 0.79 0.77 0.71 0.62 0.69 0.78 0.89 1.02 1.03 0.85 0.65 0.54 0.48 0.41 0.36 0.36 0.35 0.34 0.32 0.32 0.33 0.34 0.35 0.37 0.35 0.32", "r²SCAN, half a hole": "0.00 0.00 0.00 0.00 0.01 0.04 0.08 0.16 0.29 0.43 0.52 0.64 0.81 0.86 0.83 0.87 0.86 0.71 0.67 0.75 0.83 0.97 1.18 1.33 1.19 0.91 0.80 0.69 0.55 0.50 0.47 0.44 0.40 0.38 0.39 0.40 0.41 0.42 0.41 0.38 0.36", "LAK, whole hole": "0.00 0.00 0.00 0.00 0.00 0.01 0.05 0.15 0.32 0.47 0.55 0.65 0.83 0.88 0.81 0.77 0.73 0.67 0.59 0.65 0.74 0.85 0.97 0.99 0.83 0.64 0.53 0.47 0.40 0.36 0.36 0.35 0.33 0.31 0.31 0.32 0.34 0.35 0.36 0.33 0.29"}, "peaks_in_eV_(and_Mb)": {"r²SCAN, whole hole": "534.3 (0.92), 539.2 (1.05), 547.0 (0.37)", "r²SCAN, half a hole": "535.7 (0.89), 539.5 (1.33), 546.5 (0.42)", "LAK, whole hole": "534.3 (0.88), 539.3 (1.00), 546.8 (0.36)"}, "edge_eV": {"r²SCAN, whole hole": 531.94, "r²SCAN, half a hole": 531.86, "LAK, whole hole": 531.8}, "mean_energy_eV": {"r²SCAN, whole hole": 538.72, "r²SCAN, half a hole": 539.04, "LAK, whole hole": 538.7}}, "change_from_the_perfect_film_eV": {"edge": {"r²SCAN, whole hole": -0.4, "r²SCAN, half a hole": -0.71, "LAK, whole hole": -0.42}, "mean energy": {"r²SCAN, whole hole": -0.13, "r²SCAN, half a hole": -0.24, "LAK, whole hole": -0.13}}, "run_times": ["r²SCAN ground state, with core levels and field gradients, in VASP, 2 runs (173 to 174 atoms): 378 to 496 s each on 16 vCPUs (Intel Xeon).", "r²SCAN single point with a core hole, and its absorption at that density, in VASP, 2 runs (173 to 174 atoms): 1,787 to 1,793 s each on 16 vCPUs (AMD EPYC, Intel Xeon).", "r²SCAN single point with half a core hole, and its absorption at that density, in VASP, 2 runs (173 to 174 atoms): 2,313 to 2,567 s each on 16 vCPUs (AMD EPYC).", "LAK single point with a core hole, and its absorption at that density, in VASP, 2 runs (173 to 174 atoms): 2,372 to 2,447 s each on 16 vCPUs (AMD EPYC).", "LAK ground state, with core levels and field gradients, in VASP, 2 runs (173 to 174 atoms): 611 to 651 s each on 16 vCPUs (AMD EPYC, Intel Xeon)."]}